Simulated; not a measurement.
{"formula": "SrRhBi", "space_group": "Pnma", "property": "optical response and colour of a metal", "method": {"name": "r²SCAN+rVV10", "program": "dft", "known_error": "In our tests on 21 metals, its reflectance near 633 nm missed the measured one by 4 percentage points in the median, but by 19 to 28 in copper, TiN and AuAl₂, and in an earlier test by 38 in VN."}, "notes": ["The spectrum is that of independent particles, without local fields or spin–orbit coupling. The free electrons' damping isn't calculated, but taken as 0.1 eV. The transitions between bands are smeared by 0.1 eV, and their lifetimes, which would smooth peaks and dips, are left out.", "A reflectance is a flat surface's at normal incidence, and the colour is that of its mirror reflection in daylight. They and ε are means over polarisations. The film is free-standing and has that mean ε, and the sunlight is AM1.5G. The sphere is far smaller than the wavelength, and a value for a range is a mean over photon energy. The dip is the lowest clear local minimum from 390 to 750 nm, and its place is only rough.", "The lowest plasmon is taken as the first energy at which ε₁ rises through zero with an ε₂ under 2, or under 5 if that zero is sharp. The strongest peak of energy loss can lie far higher. Over 8 eV ε₁ often grazes zero, so the plasmon can be many eV wide, and another zero could have counted. Its energy hasn't been tested against measurement."], "values": {"unscreened_plasma_energy_of_free_electrons_eV": 3.2, "least_unscreened_plasma_energy_over_polarisations_eV": 2.73, "polarisation_of_plasmon_and_onset": "along b", "lowest_plasmon_eV": 12.64, "interband_onset_eV": null, "reflectance_percent": {"450 nm": 34, "550 nm": 32, "633 nm": 38, "650 nm": 40}, "permittivity_at_633_nm": {"ε1": 0.41, "ε2": 7.9}, "dip_in_reflectance": {"wavelength_nm": 520, "reflectance_percent": 30}, "interband_ε2": {"0.5 eV": 70, "0.75 eV": 41, "1 eV": 25, "1.25 eV": 15, "1.5 eV": 9.2, "2 eV": 7.7, "3 eV": 10, "5 eV": 7.0}, "colour_CIELAB": {"L*": 64, "a*": 8, "b*": -1, "C*": 8}, "sunlight_absorbed_by_an_opaque_piece_percent": 49, "daylight_through_a_10_nm_film_percent": 49, "width_of_hyperbolic_range_eV": 0.0, "absorption_of_a_small_sphere_in_water_um2_per_um3": {"400 to 700 nm": 21, "700 to 1350 nm": 10}, "mean_interband_ε2_from_800_to_2500_nm": 29}, "structure": {"cell": {"a": 7.748, "b": 4.807, "c": 7.975}, "sites": [["Sr", "4c", 0.0178, 0.25, 0.1911], ["Rh", "4c", 0.3112, 0.25, 0.9091], ["Bi", "4c", 0.1789, 0.25, 0.586]], "relaxed_in": "r²SCAN+rVV10", "starting_structure": "a calculated one from the Alexandria database"}, "ground_state": {"method": "r²SCAN+rVV10", "program": "dft", "energy_above_hull_meV_per_atom": 72, "magnetic_order": "none"}, "notes_on_the_results": {"notes": ["The free electrons' plasma energy is 3.20 eV (2.7 along a, 3.7 along b and 3.1 along c). The plasmon is given for light polarised along b, where the crystal conducts best. That polarisation's ε₁ first rises through zero at 2.14 eV, but with an ε₂ of 5.8 that is too damped to count as a plasmon. The lowest zero that is sharp, or has little loss, is the plasmon at 12.64 eV.", "Up to 8 eV, the mean ε₂ of the transitions between bands has local peaks of 10 at 3.0 eV and 9.2 at 4.0 eV. For light polarised along b, the ε₂ of the transitions between bands is already over 1 at 0.3 eV, the lowest energy that is looked at, so no onset is given. A clear window, in which it stays under 1 just above the plasmon, is looked for only where the plasmon lies under 5 eV.", "At 633 nm, by axis, ε is 2.5 + 9.9i along a, −0.83 + 6.3i along b and −0.46 + 7.6i along c.", "Between 0.5 and 5 eV, a small sphere of it in water absorbs with its most prominent peak at 1.84 eV, where its cross-section for each volume is 23 μm² per μm³ and ε is −2.4 + 5.9i for the polarisation that absorbs most. By 5 eV that cross-section has risen further, to 53. The sphere's plasmon needs ε₁ near −3.5 and a small ε₂.", "From 1.39 eV to 2.14 eV, ε₁ is negative for one polarisation and positive for another, and that is the widest of several such stretches. But to count as hyperbolic it has to be larger in size than ε₂ in both, and no such range is 0.05 eV wide. Within that stretch it comes nearest at 1.91 eV, where ε is 2.3 + 10i along a, −1.3 + 6.0i along b and −0.83 + 7.7i along c.", "The remaining notes are on the crystal's structure and ground state.", "Another structure of this formula, one from Alexandria in space group P2_1/c, lies 9 meV per atom below the crystal."]}, "run_times": {"this_property": ["r²SCAN+rVV10 single point with independent-particle optics (12 atoms, 192 k-points, 96-point k-mesh for the optics, 209 bands, k·p interpolation between the k-points): 37 s on 16 vCPUs (AMD EPYC)."]}}